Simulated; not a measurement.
{"formula": "Al2Se3", "space_group": "I4_1md", "property": "relaxed structure and formation energy", "method": {"name": "r²SCAN+rVV10", "program": "dft"}, "notes": ["A learned potential took the relaxation's first steps, and DFT finished it. No distortion of lower symmetry was looked for, except any that an order of spins or orbitals brings, so the crystal may be unstable against one.", "The hull is built from a list of measured and predicted phases of these elements, in the same method. Most of those were relaxed by a learned potential and then loosely by DFT, which in a few left the potential's cell as it was.", "A label such as Se1 counts that element's sites, in the structure's order.", "The formation energy is relative to fcc Al and trigonal Se.", "The gap in r²SCAN+rVV10 is typically 20 to 30% too narrow, by our tests."], "structure": {"cell": {"a": 7.055, "c": 10.935}, "sites": [["Al", "8b", 0, 0.2296, 0], ["Se", "4a", 0, 0, 0.6255], ["Se", "8b", 0, 0.2458, 0.2196]], "relaxed_in": "r²SCAN+rVV10", "before_relaxation": {"source": "a calculated one from the Open Quantum Materials Database", "space_group": "I4_1md", "cell": {"a": 7.134, "c": 11.192}, "sites": [["Al", "8b", 0, 0.2303, 0], ["Se", "4a", 0, 0, 0.6281], ["Se", "8b", 0, 0.2465, 0.2173]]}}, "values": {"formation_energy_eV_per_atom": -0.971, "energy_above_hull_meV_per_atom": 25, "cohesive_energy_eV_per_atom": 4.09, "band_gap_eV": 2.99, "gap_is_direct": true, "least_direct_gap_eV": 2.99, "density_g_per_cm3": 3.55, "volume_Å3_per_atom": 27.21, "magnetic_order": "none", "dimensions_of_bonding": 3, "is_polar": true, "nearest_neighbours_Å": {"Al–Se": 2.34}, "neighbours": {"Al": "4 Se (1 at 2.34, 1 at 2.40 and 2 at 2.44 Å) [AlSe₄ tetrahedron, angles 95 to 123°]", "Se1": "2 Al at 2.34 Å (109° apart)", "Se2": "3 Al (1 at 2.40 and 2 at 2.44 Å)"}, "shortest_distances_of_other_pairs_Å": {"Al–Al": 3.24}, "lowest_mixture_of_other_formulas": [{"formula": "Al7Se10", "space_group": "R32", "share_of_atoms": 0.971, "formation_energy_eV_per_atom": -0.971, "structure_is_by_analogy": true}, {"formula": "Se", "share_of_atoms": 0.029}], "energy_above_that_mixture_meV_per_atom": -28}, "measured": ["Measured on Al2Se3 (defect wurtzite, P63mc): band gap 3.1 eV (300 K).", "Measured on Al2Se3 (wurtzite, P63mc): band gap 3.1 eV (298 K).", "Measured on Al2Se3 (phase not stated): cohesive energy 3.93 eV per atom (heats of formation).", "Measured on Al2Se3 (α): density 3.91 g/cm³.", "Measured on Al2Se3 (defect wurtzite, P63mc): density 3.91 g/cm³.", "Measured on Al2Se3 (Cc): formation enthalpy -566.8 kJ/mol (powder, 298 K, tabulated standard enthalpy of formation).", "Measured on Al2Se3 (phase not stated): formation enthalpy -135.5 kcal/mol (298 K, combustion microbomb calorimetry).", "Measured on Al2Se3 (phase not stated): formation enthalpy -542.7 kJ/mol (298 K).", "Measured on Al2Se3 (Cc): volume 24.63 Å³/atom (diffraction)."], "notes_on_the_results": {"notes": ["Through its 4 Se, Al shares an edge with 1 Al, and corners with 5 Al (Al–Se–Al 100 to 109°).", "The crystal lies 25 meV per atom above another structure of this formula, one built by analogy with a form of GaCrSe₃, in space group Pnma. That structure has a formation energy of −0.996 eV per atom and 23.8 Å³ per atom, and is listed with 20 atoms in its primitive cell. On its own mesh of k-points, that structure's gap is 2.8 eV in r²SCAN+rVV10.", "Another structure of this formula, a measured one (COD 2310488) in space group Cc, lies 20 meV per atom below the crystal.", "No moments survive from a start with parallel spins.", "The band gap is direct, at Γ."], "on_the_method": {"known_error": "On compounds with a large volume per atom in our tests, it missed measured formation enthalpies by 0.06 eV per atom and volumes by 1.7% on average. Its competing phases and elements may have used any of our builds. Put on one zero, their energies agreed within 0.13 meV per atom in nine of ten, but about one magnetic run in fifty ended in another state."}}, "run_times": {"relaxation_and_ground_state": ["The learned potential PET-MAD, first guess at the structure, which DFT may not use (10 atoms): 16 s on 4 vCPUs (AMD EPYC).", "r²SCAN+rVV10 single point, 2 runs (10 atoms): 13 s (32 k-points, spin-polarised) and 13 s (144 k-points) on 4 vCPUs (AMD EPYC).", "r²SCAN+rVV10 relaxation (10 atoms, 32 k-points, 5 steps): 15 s on 4 vCPUs (AMD EPYC).", "r²SCAN+rVV10 single point with band energies, 4 runs (10 atoms, 75 k-points): from 10 s (bands at 5 k-points) to 19 s (bands at 42 k-points) on 4 vCPUs (AMD EPYC), summing to 52 s.", "Together these used 7.3 vCPU-minutes."]}}